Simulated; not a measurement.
{"formula": "La12Co6Zn", "space_group": "Im-3", "property": "relaxed structure and formation energy", "method": {"name": "r²SCAN", "program": "dft", "known_error": "On magnetic metals in our tests, it missed measured formation enthalpies by 0.08 eV per atom and volumes by 2% on average. Its competing phases and elements may have used any of our builds. Put on one zero, their energies agreed within 0.13 meV per atom in nine of ten, but about one magnetic run in fifty ended in another state."}, "notes": ["A learned potential took the relaxation's first steps, and DFT finished it. No distortion of lower symmetry was looked for, except any that an order of spins or orbitals brings, so the crystal may be unstable against one.", "The hull is built from a list of measured and predicted phases of these elements, in the same method. Most of those were relaxed by a learned potential and then loosely by DFT, which in a few left the potential's cell as it was.", "In our tests the cohesive energies of 22 transition metals missed by 0.4 eV per atom on average, and a compound carries its elements' errors in proportion.", "The states at the Fermi level are averaged over about 0.1 eV.", "The formation energy is relative to double hcp La, ferromagnetic fcc Co (lower in r²SCAN than its usual form) and hcp Zn.", "Our list of phases has no other structure of this formula, so none was compared.", "r²SCAN puts the magnetic metals Cr, Fe and Co too low in energy beside many of their compounds, so one that has been made can seem unstable, most of all where that element is among its competing phases. In our tests, the formation energies of CoSb, Co₂P, Zr₂Co, HfCo₂, FeGe, FeSi and Cr₃Si lay about 0.1 to 0.2 eV per atom above measured ones, but those of Pt's alloys with Cr or Fe (CrPt₃, FePt, FePt₃ and Fe₃Pt) lay about as far below.", "r²SCAN can give a metal moments that are too large, or that the real one lacks, and can choose the wrong order."], "caution": "Some of these results are doubtful; see the notes after them.", "values": {"formation_energy_eV_per_atom": -0.018, "energy_above_hull_meV_per_atom": 72, "cohesive_energy_eV_per_atom": 4.07, "band_gap_eV": 0.0, "states_at_fermi_level_per_eV_per_atom": 0.85, "unenhanced_sommerfeld_coefficient_mJ_per_K2_per_mol_of_atoms": 2.01, "density_g_per_cm3": 6.65, "volume_Å3_per_atom": 27.42, "magnetic_order": "ferrimagnetic", "kind_of_order_is_decided_in_this_method": true, "net_moment_μB_per_formula_unit": 0.88, "dimensions_of_bonding": 3, "is_polar": false, "nearest_neighbours_Å": {"Co–Co": 2.27, "La–Co": 2.78, "La–Zn": 3.69}, "neighbours": {"La": "3 Co (1 at 2.78 and 2 at 2.97 Å), 10 La (4 at 3.67, 5 at 3.87 and 1 at 3.89 Å) and 1 Zn at 3.69 Å [1 more Co at 3.71 Å]", "Co": "1 Co at 2.27 Å and 6 La (2 at 2.78 and 4 at 2.97 Å)", "Zn": "12 La at 3.69 Å [icosahedron]"}, "lowest_mixture_of_other_formulas": [{"formula": "LaCo", "space_group": "P6_3/mmc", "share_of_atoms": 0.491, "formation_energy_eV_per_atom": -0.07, "structure_is_from": "our own calculations"}, {"formula": "La4Co", "space_group": "I4_1/amd", "share_of_atoms": 0.351, "formation_energy_eV_per_atom": -0.05, "structure_is_from": "Alexandria"}, {"formula": "La2Zn", "space_group": "I4/mmm", "share_of_atoms": 0.158, "formation_energy_eV_per_atom": -0.242, "structure_is_by_analogy": true}], "energy_above_that_mixture_meV_per_atom": 72}, "structure": {"cell": {"a": 10.138}, "sites": [["La", "24g", 0, 0.192, 0.3089], ["Co", "12e", 0.1119, 0, 0.5], ["Zn", "2a", 0, 0, 0]], "relaxed_in": "r²SCAN", "before_relaxation": {"source": "a calculated one from the Alexandria database", "space_group": "Im-3", "cell": {"a": 10.108}, "sites": [["La", "24g", 0, 0.1904, 0.3108], ["Co", "12e", 0.1196, 0, 0.5], ["Zn", "2a", 0, 0, 0]]}}, "notes_on_the_results": {"notes": ["The relaxed crystal is itself among the listed phases, one from Alexandria.", "A non-collinear magnetic order, of which none was calculated, is likely to be lower."]}, "run_times": {"relaxation_and_ground_state": ["The learned potential PET-OMat, first guess at the structure, which DFT may not use (19 atoms): 10 s on 4 vCPUs (AMD EPYC).", "r²SCAN single point, 2 runs (19 atoms): 21 s (5×5×5 k-mesh, light settings) and 29 s (3×3×3 k-mesh, spin-polarised) on 4 vCPUs (AMD EPYC).", "r²SCAN single point, 12 runs (spin-polarised): from 18 s (19 atoms, 5×5×5 k-mesh, light settings) to 2.0 min (38 atoms, 108 k-points) on 16 vCPUs (AMD EPYC), summing to 9.2 min.", "r²SCAN relaxation (19 atoms, 5×5×5 k-mesh, spin-polarised, 5 steps): 43 s on 16 vCPUs (AMD EPYC).", "r²SCAN single point, 3 runs (19 atoms, 5×5×5 k-mesh, spin-polarised, light settings): 2.4 to 6.8 min each on 16 vCPUs (AMD EPYC), summing to 12 min.", "r²SCAN single point with band energies (19 atoms, 6×6×6 k-mesh, bands at 95 k-points, spin-polarised): 2.2 min on 16 vCPUs (AMD EPYC).", "Together these used 6.5 vCPU-hours."]}}